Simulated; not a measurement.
{"formula": "Y8Ge3PS4", "space_group": "R-3m", "property": "plasma frequency and Fermi velocity", "method": {"name": "r²SCAN", "program": "The DFT code and BoltzTraP2 26.3.1", "known_error": "In our tests on 28 metals, its plasma frequencies missed the measured ones by 13% in the median and were mostly too high, most of all in the magnets Fe and FeSn, at 1.7 and 2.6 times the measured."}, "notes": ["BoltzTraP2 interpolated the bands from 65 irreducible k-points. The sums over the Fermi surface are at 300 K, without spin–orbit coupling. The plasma frequency is Drude's, unscreened. All electrons are taken to have one mean free path λ, which isn't calculated. Correlations that make electrons heavier are left out."], "structure": {"cell": {"a": 8.082, "c": 19.738}, "sites": [["Y", "6c", 0, 0, 0.2489], ["Y", "18h", 0.1663, 0.8337, 0.5811], ["Ge", "9d", 0.5, 0, 0.5], ["P", "3b", 0, 0, 0.5], ["S", "3a", 0, 0, 0], ["S", "9e", 0.5, 0, 0]], "relaxed_in": "r²SCAN", "starting_structure": "a calculated one from the Alexandria database"}, "values": {"plasma_frequency_eV": 2.88, "rms_fermi_velocity_1e5_m_per_s": 6.59, "resistivity_times_mean_free_path_1e-16_ohm_m2": 39.9, "lowest_plasma_frequency_eV": 2.84, "highest_plasma_frequency_eV": 2.9, "resistivity_times_mean_free_path_along_best_axis_1e-16_ohm_m2": 38.8, "resistivity_times_mean_free_path_along_worst_axis_1e-16_ohm_m2": 42.4}, "ground_state": {"method": "r²SCAN", "program": "dft", "energy_above_hull_meV_per_atom": 18, "magnetic_order": "none"}, "notes_on_the_results": {"notes": ["The plasma frequency is 2.90 eV in the ab plane and 2.84 along c, with a root mean square of 2.88. On their own k-mesh, these sums have 0.17 states per eV and atom at the Fermi level.", "The resistivity times λ is 38.8 × 10⁻¹⁶ Ω m² in the ab plane and 42.4 along c, with a harmonic mean of 39.9."]}, "run_times": {"this_property": ["r²SCAN single point with band energies, 3 runs (16 atoms, 5×5×5 k-mesh): from 10 s (bands at 32 k-points) to 26 s (bands at 320 k-points) on 16 vCPUs (AMD EPYC), summing to 54 s.", "BoltzTraP2, band interpolation and Boltzmann transport, 2 runs (16 atoms): 3 s (4 bands, 32 irreducible k-points) and 3 s (5 bands, 65 irreducible k-points) on 4 vCPUs (Intel Xeon).", "Together these used 15 vCPU-minutes."]}}